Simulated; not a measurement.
{"formula": "Zr3Co", "space_group": "Cmcm", "property": "magnetic moments under pressure", "method": {"name": "r²SCAN, from cells of slightly less and more volume with the shape and atoms relaxed, at 0 K", "program": "dft", "known_error": "In our tests of r²SCAN on three strongly magnetic metals, the net moment's fall with pressure was within 12% of the measured one in two of them, but three times too small in YFe₂, and in 29 crystals whose d ln m/d ln V was 1 or more, another meta-GGA found no magnetic order in half, and typically differed by a factor of two in the rest."}, "notes": ["The remaining notes are on the crystal's structure and ground state.", "r²SCAN puts the magnetic metals Cr, Fe and Co too low in energy beside many of their compounds, so one that has been made can seem unstable, most of all where that element is among its competing phases.", "r²SCAN can give a metal moments that are too large, or that the real one lacks, and can choose the wrong order."], "caution": "The crystal's structure or ground state is in some doubt; see the notes after the results.", "values": {"log_moment_slope_with_log_volume": 4.59, "hydrostatic_bulk_modulus_GPa": 99.2}, "structure": {"cell": {"a": 3.201, "b": 10.823, "c": 9.206}, "sites": [["Zr", "4c", 0, 0.083, 0.25], ["Zr", "8f", 0, 0.3666, 0.0557], ["Co", "4c", 0, 0.7746, 0.25]], "relaxed_in": "r²SCAN", "starting_structure": "a measured one from the Crystallography Open Database"}, "ground_state": {"method": "r²SCAN", "program": "dft", "energy_above_hull_meV_per_atom": 24, "magnetic_order": "antiferromagnetic"}, "notes_on_the_results": {"notes": ["With 2% less and more volume (steps of 0.02 in ln V), and the shape and atoms relaxed, in the same magnetic order, the pressure changes by +2.04 and −1.93 GPa, which is a bulk modulus of 99.2 GPa. Each 1% of volume changes a by 0.26%, b by 0.38% and c by 0.37%.", "The integral of the spin density's size, which is 0.37 μB per atom, changes by −9.93% when squeezed and by +8.43% when stretched, so d ln m/d ln V is 4.59.", "The remaining notes are on the crystal's structure and ground state.", "Learned potentials relaxed some other structures of this formula and put them higher, and DFT didn't calculate them, so one may still be lower."]}, "run_times": {"this_property": ["r²SCAN relaxation in a fixed cell, 8 runs (16 atoms, 288 k-points, spin-polarised): from 33 s (2 steps) to 83 s (4 steps) on 16 vCPUs (AMD EPYC), summing to 7.7 min."]}}